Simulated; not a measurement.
{"formula": "SmCo2Ge2", "space_group": "I4/mmm", "property": "phonon-limited electrical resistivity", "method": {"name": "An attempt at harmonic phonons and their coupling to each spin's electrons by linear response in PBEsol, without spin–orbit coupling", "program": "our DFT code", "known_error": "It leaves out magnons and disorder of the spins, and in our tests it gave 0.24 to 0.79 times the measured resistivities of seven magnets that are ordered at 300 K, and Fe's current a polarisation of 21%, against 77% measured in a film (arXiv:2412.20531), but no crystal in those tests has 4f moments."}, "notes": ["It's in PBEsol since we don't run r²SCAN's linear response on magnets.", "The remaining notes are on the crystal's structure and ground state.", "Sm is calculated as trivalent, with its 4f electrons held in the core, so their moment and levels are left out. Its PAW file is pslibrary's, regenerated with an added f projector that was set by agreement with VASP.", "r²SCAN can give a metal moments that are too large, or that the real one lacks, and can choose the wrong order."], "caution": "The crystal's structure or ground state is in some doubt; see the notes after the results.", "structure": {"cell": {"a": 4.052, "c": 9.904}, "sites": [["Sm", "2a", 0, 0, 0], ["Co", "4d", 0, 0.5, 0.25], ["Ge", "4e", 0, 0, 0.3674]], "relaxed_in": "r²SCAN", "starting_structure": "a calculated one from the Materials Project"}, "values": {"resistivity_300K_microohm_cm": null}, "ground_state": {"method": "r²SCAN", "program": "our DFT code", "energy_above_hull_meV_per_atom": 0, "magnetic_order_without_4f_moments": "antiferromagnetic"}, "notes_on_the_results": {"notes": ["No value is given. PBEsol loses its moments, so the response would be of another state than the ground state's. Either state may be the real one.", "The remaining notes are on the crystal's structure and ground state.", "In its magnetic order, a distortion strains the crystal by up to 1.1%, which is averaged out in the structure that is given."]}, "run_times": {"this_property": ["Our DFT code, PBEsol single point, 2 runs (10 atoms): 12 s (72 k-points, spin-polarised) and 38 s (640 k-points) on 4 vCPUs (Intel Xeon).", "Our DFT code, PBEsol single point (10 atoms, 640 k-points, spin-polarised): 19 s on 16 vCPUs (Intel Xeon).", "Our DFT code, PBEsol relaxation (10 atoms, 240 k-points, spin-polarised, 7 steps): 50 s on 16 vCPUs (Intel Xeon).", "Together these used 22 vCPU-minutes."]}}